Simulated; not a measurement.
{"property": "XPS core-level shifts at a defect", "host": "α-Al₂O₃", "formula": "Al2O3", "space_group": "R-3c", "defect": "N on a site of O next to a vacancy of O", "symbol": "N_O–v_O(-1)", "charge": -1, "series": ["Core-level shifts of N in α-Al₂O₃", "Core-level shifts of the host's atoms around a guest on a site of O next to a vacancy of O in α-Al₂O₃"], "method": "Every value is calculated by DFT, and not measured, in the plane-wave PAW program VASP 6.6.1. The cell has 190 sites, on a lattice from r²SCAN in our DFT code, with one mean-value k-point, a cutoff of 410 eV and the PAW files Al_GW, N and O. The start is the lowest state of this charge in an earlier search of many sites, shapes and spins, in r²SCAN and HSE06. Its relaxation is in the meta-GGA r²SCAN, as a closed shell. That state's bonds, charges and core levels are used to choose at most three atoms, within 5.5 Å of the defect. On that structure, r²SCAN, the screened hybrid HSE06 and the GGA PBEsol give each one's binding energy as the difference of two total energies (ΔSCF), without and with a whole core hole. Its electron leaves the cell, the valence electrons relax, and the atoms and the other core electrons are held. The hole has no spin, and there is no spin–orbit coupling. Such an energy holds a constant of the PAW file, so only its shift is given, from a reference in the same supercell. Our own code aligns each cell with the perfect one by its far atoms' core levels, and takes out the potential of a charged defect's images, as Kumagai and Oba's point charges (Phys. Rev. B 89, 195205) in the crystal's calculated static permittivity. Bader charges are from critic2, with the smooth valence density summed in the whole density's basins, so they can differ from all-electron ones. The warm-ups start from neutral atoms' density, which in a charged cell draws a harmless warning from VASP's mixer (BRMIX).", "definitions": "A positive shift is to a higher binding energy. It's that between two peaks of one sample, with one Fermi level, in the limit of few defects. A defect that moves the Fermi level also moves all the peaks together, which isn't counted. A charged defect's own potential is counted, with no screening by free carriers or by a nearby defect of the other sign. The initial-state part is from the Kohn–Sham core level in the ground state, and the screening part is the rest, which is negative where the electrons screen the hole better than at the reference. The final state is the one that an SCF with a closed shell reached, and there are no satellites, widths or intensities. Few atoms lie beside a dilute defect, so a shift doesn't show that its peak could be seen. A small v is a vacancy.", "lab_check": "This method missed its lab check, whose mark was a mean miss of 25%. On 36 shifts of a host's atom with one or two known bonds changed, r²SCAN's mean miss was 0.63 eV, or 56% of the measured shifts' mean size (59% in HSE06 and 52% in PBEsol). Of the 34 that were measured at 0.3 eV or more, it gave 33 the right sign and 1 almost no shift, but it gave the smaller shift of Si–H in silicon the wrong sign. All are lines of O, C, Si, Ge or As, so no metal's line was checked, and none was measured at a lone defect in a bulk crystal. They are of the same bond at a surface, at an interface or in a film, where its strain, screening and charge differ. Our shift was too large in 13 of the 14 where our defect was charged (mostly O–H), and too small in 15 of the 22 where it was neutral. On 6 shifts between two forms of a guest, mostly in heavily doped or implanted samples, r²SCAN's mean miss was 2.55 eV (89%), with every sign right. Most of that miss is from two shifts in SiO₂ between forms of opposite charge, which it made about 2.5 times too large.", "known_error": "In our tests in r²SCAN, a cell about twice as large moved 35 shifts at 16 charged defects by a mean 0.02 eV (1.5% of their mean size) and at most 0.08, and 12 shifts at 6 neutral ones by a mean 0.04 eV (6%) and at most 0.15, at a deep defect in silicon. A cutoff of 600 eV with harder PAW files for the light elements moved 20 shifts by a mean 0.01 eV (0.7%). Like atoms' core levels in the perfect cells differ by up to 0.04 eV, and mostly by under 0.01, so a shift of under 0.1 eV means little. Searching 61 defects again, with three times the random moves, found a lower state at 7 of their 183 stable charges (4%).", "notes": ["In our tests on a few gas molecules, the frozen core of this PAW file for Al put two Al 2p shifts a mean 0.15 eV (12%) off all-electron ΔSCF's in PySCF."], "lines": [{"line": "N 1s", "atom": "N1", "which": "the defect's own N", "neighbours_in_r²SCAN": "4 Al at 1.82 to 1.88 Å", "Bader_charge_in_r²SCAN_e": -2.37, "against": "the line of N_O(-1) in the same crystal", "shift_eV": {"r²SCAN": 0.18, "HSE06": 0.18, "PBEsol": 0.17}, "agreement_between_methods": "The three methods agree on the sign. They span 0.01 eV, or 6% of their mean size.", "parts_in_r²SCAN_eV": {"initial_state": 0.37, "screening": -0.19}, "alignment_and_images_included_in_r²SCAN_eV": -0.03, "reference_sites_in_r²SCAN": [{"neighbours": "4 Al at 1.82 to 1.89 Å", "Bader_charge_e": -2.32}]}, {"line": "Al 2p", "atom": "Al6", "which": "the Al whose bonds the defect changes most, or one of several such, which is on or near a site of its own, 1.9 Å from the nearest part of the defect", "neighbours_in_r²SCAN": "4 O at 1.86 to 2.02 Å and 1 N at 1.88 Å", "Bader_charge_in_r²SCAN_e": 2.45, "against": "the line of Al in the perfect crystal", "shift_eV": {"r²SCAN": -1.3, "HSE06": -1.26, "PBEsol": -1.21}, "agreement_between_methods": "The three methods agree on the sign. They span 0.09 eV, or 7% of their mean size.", "parts_in_r²SCAN_eV": {"initial_state": -0.98, "screening": -0.32}, "alignment_and_images_included_in_r²SCAN_eV": -0.37, "reference_sites_in_r²SCAN": [{"neighbours": "6 O at 1.86 to 1.97 Å", "Bader_charge_e": 2.51}]}, {"line": "O 1s", "atom": "O11", "which": "of the O at and around the defect, the one with the largest initial-state shift, which is on or near a site of its own, 2.6 Å from the nearest part of the defect", "neighbours_in_r²SCAN": "4 Al at 1.83 to 2.02 Å", "Bader_charge_in_r²SCAN_e": -1.69, "against": "the line of O in the perfect crystal", "shift_eV": {"r²SCAN": -0.68, "HSE06": -0.67, "PBEsol": -0.65}, "agreement_between_methods": "The three methods agree on the sign. They span 0.03 eV, or 5% of their mean size.", "parts_in_r²SCAN_eV": {"initial_state": -0.58, "screening": -0.1}, "alignment_and_images_included_in_r²SCAN_eV": -0.36, "reference_sites_in_r²SCAN": [{"neighbours": "4 Al at 1.86 to 1.97 Å", "Bader_charge_e": -1.67}]}], "structure_in_r²SCAN": {"shape": "One N lies on a 4-fold site of O, with 4 Al at 1.82 to 1.88 Å. A 4-fold site of O is empty, 2.47 Å from the N.", "largest_force_eV_per_Å": 0.02, "triplet_above_the_closed_shell_at_this_structure_and_k_point_eV": 4.01, "nearest_and_most_shifted_atoms": {"columns": "atom, x, y and z (Å from the defect's middle), Bader charge (e), and initial-state shift (eV; Al 2p, N 1s and O 1s) from its own site in the perfect crystal, or for one of the defect's own atoms from its reference", "rows": ["N1 -1.070 -0.612 0.001 -2.37 +0.37", "Al2 1.931 1.871 -0.759 +1.72 -0.42", "Al3 1.932 -0.656 0.765 +1.90 -0.35", "Al4 -0.393 -2.104 -0.802 +2.49 -1.01", "Al5 -2.724 -0.759 0.795 +2.49 -0.89", "Al6 -0.436 0.564 -1.320 +2.45 -0.98", "Al7 -0.447 0.585 1.314 +2.45 -0.96", "O8 -1.114 1.931 -0.004 -1.70 -0.55", "O9 0.521 1.956 -2.158 -1.70 -0.31", "O10 0.556 -0.741 2.192 -1.70 -0.42", "O11 0.364 -0.876 -2.210 -1.69 -0.58", "O12 -2.067 0.522 2.209 -1.68 -0.54", "O13 0.333 2.086 2.158 -1.69 -0.32", "O14 2.736 0.515 2.173 -1.69 -0.35", "O15 2.733 0.709 -2.177 -1.69 -0.34", "O16 -2.064 0.747 -2.200 -1.68 -0.41", "O17 2.732 -2.016 2.173 -1.67 -0.53"]}, "references": {"N_O(-1)": "One N lies on a 4-fold site of O, with 4 Al at 1.82 to 1.89 Å."}, "primitive_cell_Å": ["-4.7596 0.0000 0.0000", "2.3798 -4.1219 0.0000", "-2.3798 1.3740 4.3321"], "supercell_matrix": [[-2, -3, -1], [0, 2, -1], [3, 0, -1]], "nearest_image_Å": 12.7}, "run_times": ["r²SCAN relaxation in VASP, with core levels and a triplet's single point, 2 runs (189 to 190 atoms): 538 to 639 s each on 16 vCPUs (AMD EPYC).", "r²SCAN relaxation of the perfect cell in VASP, with core levels and Bader charges (190 atoms): 284 s on 16 vCPUs (AMD EPYC).", "r²SCAN single point in VASP, and its Bader charges in critic2, 3 runs (189 to 190 atoms): 180 to 226 s each on 16 vCPUs (AMD EPYC).", "r²SCAN single points without a core hole and with each, in VASP, from a semilocal warm-up, 4 runs (189 to 190 atoms): 305 to 1,145 s each on 16 vCPUs (AMD EPYC, Intel Xeon).", "HSE06 single point without a core hole, in VASP, from a semilocal warm-up, 3 runs (189 to 190 atoms): 892 to 1,434 s each on 16 vCPUs (AMD EPYC, Intel Xeon).", "HSE06 single point with a core hole, in VASP, from a semilocal warm-up, 6 runs (189 to 190 atoms): 993 to 1,341 s each on 16 vCPUs (AMD EPYC, Intel Xeon).", "PBEsol single points without a core hole and with each, in VASP, from a semilocal warm-up, 4 runs (189 to 190 atoms): 177 to 711 s each on 16 vCPUs (AMD EPYC).", "PBEsol single point without a core hole, in VASP, from a semilocal warm-up (190 atoms): 63 s on 16 vCPUs (Intel Xeon)."]}